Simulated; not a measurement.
{"formula": "Ni5Pt3", "space_group": "Cmmm", "property": "surface energy and work function", "of": {"face": "(1 1 0)", "terminations": ["2 Ni, with NiPt at 1.27 Å beneath it as cut", "NiPt, with NiPt at 1.32 Å and NiPt at 2.65 Å beneath it as cut"]}, "method": {"name": "r²SCAN on a slab", "program": "dft", "known_error": "In our r²SCAN tests on four faces of Fe and Ni, work functions were 0.25 to 1.0 eV too low, and Fe's mean surface energy matched measurement; other magnets' are untested."}, "notes": ["The slab was started in the crystal's magnetic order, and no other was tried at the face.", "The surface stress is rough: in our test on one face of a metal, it went from 0.8 to 1.9 N/m with the mesh and the thickness.", "The moments are sizes, for each element's outermost atoms, however deep those lie. Each is within a sphere whose radius is about 0.4 of its atom's shortest bond, so a change in that bond at the face changes the value by that alone.", "The cut breaks 36.1 Ni–Pt (2.53 to 2.59 Å) and 25.8 Ni–Ni (2.59 to 2.64 Å) bonds per nm², for the two new faces together.", "The slab's two sides differ, so its energy and stress are their means, and any pair of numbers is in the order of the terminations.", "The slab is bare and stoichiometric. A learned potential (PET-OMat) chose its cut and starting positions, from which r²SCAN relaxed it, with its middle held. A reconstruction may have been missed, and no other thickness was tried.", "The values leave out spin–orbit coupling.", "The remaining notes are on the crystal's structure and ground state.", "r²SCAN can give a metal moments that are too large, or that the real one lacks, and can choose the wrong order."], "values": {"mean_surface_energy_J_per_m2": 2.18, "work_function_eV": [4.36, 4.78], "mean_tensile_surface_stress_averaged_over_directions_N_per_m": 1.4, "outer_atoms_move_out_from_slab_middle_A": [{"Ni": -0.17}, {"Ni": -0.12, "Pt": -0.09}], "moment_within_spheres_of_topmost_atoms_μB": [{"Ni": 1.03, "Pt": 0.31}, {"Ni": 1.1, "Pt": 0.36}], "their_moment_within_spheres_in_the_crystal_μB": [{"Ni": 0.93, "Pt": 0.39}, {"Ni": 0.94, "Pt": 0.39}]}, "structure": {"cell": {"a": 7.197, "b": 7.467, "c": 3.736}, "sites": [["Ni", "2a", 0, 0, 0], ["Ni", "4e", 0.25, 0.25, 0], ["Ni", "4h", 0.2504, 0, 0.5], ["Pt", "2b", 0.5, 0, 0], ["Pt", "4j", 0, 0.2387, 0.5]], "relaxed_in": "r²SCAN", "starting_structure": "a calculated one from the Alexandria database", "slab": {"atoms": 16, "thickness_A": 10.4, "surface_cell": {"a": 3.74, "b": 5.19, "gamma": 90.0}}}, "ground_state": {"method": "r²SCAN", "program": "dft", "energy_above_hull_meV_per_atom": 13, "magnetic_order": "ferromagnetic"}, "notes_on_the_results": {"notes": ["Another cut of this face gives 2.23 J/m²."]}, "run_times": {"this_property": ["The learned potential PET-OMat, first guess at the structure, which DFT may not use (8 atoms): 8 s on 4 vCPUs (AMD EPYC).", "The learned potential PET-OMat, screening and relaxations of candidate slabs, 3 runs (at most 96 atoms): from 33 s (1 face) to 2.2 min (12 faces) on 16 vCPUs (Intel Xeon), summing to 3.4 min.", "r²SCAN relaxation in a fixed cell, 4 runs (spin-polarised, cell with vacuum): from 97 s (40 atoms, 28 k-points, 4 steps) to 2.0 min (32 atoms, 35 k-points, 5 steps) on 16 vCPUs, summing to 7.3 min.", "r²SCAN single point, 8 runs (spin-polarised): from 17 s (8 atoms, 2,178 k-points) to 5.3 min (40 atoms, 66 k-points, cell with vacuum) on 16 vCPUs, summing to 15 min.", "Together these used 6.9 vCPU-hours.", "These runs were for 4 cuts of its faces together."]}}